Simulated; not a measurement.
{"formula": "Mn2Se3S", "space_group": "P-3m1", "property": "electric field gradients and quadrupole couplings", "method": {"name": "r²SCAN+rVV10", "program": "dft", "known_error": "In our tests on 74 crystals, none a known magnet or with a U, 83 quadrupole couplings lay typically 10% from the measured ones, but small ones can be far off, and in four salts with nearly degenerate d orbitals Fe's Mössbauer splittings were mostly 1.6 to 3 times too large."}, "notes": ["The gradients are for atoms at rest. Vzz is the tensor's principal value of largest size. A coupling is the size of eQVzz/h, for the isotope's tabulated quadrupole moment Q (Stone, IAEA, INDC(NDS)-0833, 2021). A site's number counts its element's sites in the structure's order.", "The gradients are those of the magnetic state, whose order, uneven filling of the orbitals or slight distortion can give a site a gradient or an asymmetry that the structure's symmetry forbids. Where it makes a site's atoms differ, the largest is given. An NQR line leaves out the hyperfine field of that order, which would split it.", "The remaining notes are on the crystal's structure and ground state.", "Without a U, r²SCAN+rVV10 can turn an insulating sulfide or selenide with moments into a metal, as r²SCAN did GaV₄S₈ in our tests, though most such metals had no gap in HSE06 either.", "r²SCAN+rVV10 can give a metal moments that are too large, or that the real one lacks, and can choose the wrong order.", "r²SCAN's large moments on Mn made several metals' volumes over 5% too large in our tests."], "caution": "Some of these results are doubtful; see the notes after them.", "values": {"sites": {"Mn1": {"Vzz_1e21_V_per_m2": 0.05, "asymmetry": 0.0, "Vzz_axis": "along c", "isotope": "55Mn", "quadrupole_coupling_size_MHz": 0.43, "highest_NQR_line_MHz": 0.129}, "Mn2": {"Vzz_1e21_V_per_m2": -0.73, "asymmetry": 0.28, "Vzz_axis": "at 19° to its shortest bond (to S)", "isotope": "55Mn", "quadrupole_coupling_size_MHz": 5.85, "highest_NQR_line_MHz": 1.73}, "Se": {"Vzz_1e21_V_per_m2": 1.54, "asymmetry": 0.32}, "S": {"Vzz_1e21_V_per_m2": -2.08, "asymmetry": 0.0, "isotope": "33S", "quadrupole_coupling_size_MHz": 3.49, "highest_NQR_line_MHz": 1.74}}}, "structure": {"cell": {"a": 7.032, "c": 5.668}, "sites": [["Mn", "1a", 0, 0, 0], ["Mn", "3e", 0.5, 0, 0], ["Se", "6i", 0.1656, 0.8344, 0.2509], ["S", "2d", "1/3", "2/3", 0.7878]], "relaxed_in": "r²SCAN+rVV10", "starting_structure": "a calculated one from the Alexandria database"}, "ground_state": {"method": "r²SCAN+rVV10", "program": "dft", "energy_above_hull_meV_per_atom": 5, "magnetic_order": "ferromagnetic"}, "notes_on_the_results": {"notes": ["By Löwdin's projections, Mn1's d orbitals hold 5.45 electrons, and dxy + dx²−y² − (dxz + dyz)/2 − dz² is +0.01, with z along the axis of Vzz; Mn2's d orbitals hold 5.42 electrons, and dxy + dx²−y² − (dxz + dyz)/2 − dz² is +0.03, with z along the axis of Vzz. These counts move charge from anions to cations, so they compare only between sites with like neighbours, and to about 0.03 electron. A positive imbalance makes Vzz more positive, but uneven p orbitals, which aren't counted, often outweigh it.", "At Se and S, a coarser mesh of k-points may change the gradient by up to a quarter, or by 0.04 × 10²¹ V/m² where it is small."]}, "run_times": {"this_property": ["r²SCAN+rVV10 single point with electric field gradients, 2 runs (12 atoms, spin-polarised): 34 s (432 k-points) and 50 s (900 k-points) on 16 vCPUs (AMD EPYC).", "r²SCAN+rVV10 single point (12 atoms, 480 k-points, spin-polarised): 54 s on 16 vCPUs (AMD EPYC).", "Together these used 37 vCPU-minutes."]}}